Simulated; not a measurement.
{"formula": "C12H17NOZn", "space_group": "P-1", "property": "refractive index and optical absorption", "method": {"name": "r²SCAN+rVV10 by independent particles, moved to HSE06's gap, without excitons, local fields, phonons or spin–orbit coupling", "program": "dft", "known_error": "In our tests on three crystals of molecules or rare-gas atoms the refractive index was 6 to 9% too high, partly because their relaxed cells are denser than the measured ones."}, "notes": ["Local fields, which are strong in a molecule or a molecular ion, would lower the index most along its bonds, and can halve the birefringence, though they hardly changed a carbonate's.", "The onsets rest on HSE06's gap, which is too narrow in such crystals, and leave out excitons, which lower a real edge and so take back much of that error, or reverse it. In our two tests, that gap lay 0.3 and 0.4 eV above the measured edge of absorption.", "Coordinates of k are in the reciprocal axes of the conventional cell.", "The remaining notes are on the crystal's structure and ground state.", "In a crystal of molecules, the gap in r²SCAN+rVV10 was typically 35 to 45% narrower than by G₀W₀ in our tests."], "structure": {"cell": {"a": 8.044, "b": 8.662, "c": 9.383, "alpha": 78.23, "beta": 88.41, "gamma": 60.96}, "sites": [["N", "2i", 0.1896, 0.1241, 0.3429], ["H", "2i", 0.0639, 0.6821, 0.2634], ["H", "2i", 0.0946, 0.4598, 0.8027], ["H", "2i", 0.1277, 0.7699, 1.0065], ["H", "2i", 0.1134, 0.3314, 0.0661], ["H", "2i", 0.1389, 0.0294, 0.0957], ["H", "2i", 0.242, 0.5711, 0.9392], ["H", "2i", 0.2827, 0.9094, 0.8217], ["H", "2i", 0.27, 0.3662, 0.1683], ["H", "2i", 0.3156, 0.8398, 0.2206], ["H", "2i", 0.3607, 0.4726, 0.7063], ["H", "2i", 0.3777, 0.6369, 0.0294], ["H", "2i", 0.3544, 0.2478, 0.0264], ["H", "2i", 0.3968, 0.7081, 0.7594], ["H", "2i", 0.38, 0.933, 0.0568], ["H", "2i", 0.4611, 0.0256, 0.2628], ["H", "2i", 0.4704, 0.1825, 0.3766], ["H", "2i", 0.4645, 0.6698, 0.4795], ["Zn", "2i", 0.0488, 0.8887, 0.6614], ["C", "2i", 0.0531, 0.3102, 0.6719], ["C", "2i", 0.0727, 0.2238, 0.5577], ["C", "2i", 0.1507, 0.3933, 0.7125], ["C", "2i", 0.2135, 0.1951, 0.4475], ["C", "2i", 0.2528, 0.6886, 0.9523], ["C", "2i", 0.2659, 0.7958, 0.8051], ["C", "2i", 0.2595, 0.2704, 0.1146], ["C", "2i", 0.2852, 0.9656, 0.1446], ["C", "2i", 0.3068, 0.4014, 0.6561], ["C", "2i", 0.3107, 0.0921, 0.2213], ["C", "2i", 0.3671, 0.2319, 0.4555], ["C", "2i", 0.4064, 0.3215, 0.5429], ["O", "2i", 0.0438, 0.8383, 0.4555]], "relaxed_in": "r²SCAN+rVV10", "starting_structure": "a measured one from the Crystallography Open Database"}, "values": {"refractive_index_at_long_wavelengths": 1.84, "electronic_permittivity": 3.39, "refractive_index_at_589_nm": 1.96, "refractive_index_at_589_nm_by_polarisation": {"at 54° from b": 1.61, "at 36° from a": 1.96, "at 39° from b": 2.28}, "birefringence_at_long_wavelengths": 0.487, "birefringence_at_589_nm": 0.668, "abbe_number": 6.4, "onset_of_direct_absorption_at_1_per_μm_eV": 2.92, "onset_above_band_gap_eV": 0.06, "onset_of_direct_absorption_at_10_per_μm_eV": 2.97, "direct_absorption_at_589_nm_per_μm": 0, "efficiency_of_an_ideal_solar_cell_0.5_μm_thick_by_direct_absorption_percent": 5.4}, "ground_state": {"method": "r²SCAN+rVV10", "program": "dft", "energy_above_hull_meV_per_atom": 166, "magnetic_order": "none"}, "notes_on_the_results": {"notes": ["Every transition is moved up by 0.68 eV, which makes the least direct gap 2.92 eV, as in HSE06. The band gap in HSE06 is 2.86 eV, and without phonons nothing is absorbed between the two.", "The transition across r²SCAN+rVV10's least direct gap, at the zone-boundary point k = (0.5, 0, 0), is forbidden or nearly so: its Kane energy 2|p|²/m is under 0.01 eV. The first transition at that point whose mean Kane energy is 1 eV or more lies 0.35 eV higher. But absorption is strong just above that gap, so the transition across the least direct gap doesn't describe the edge.", "Some polarisation reaches 1 per μm at 2.92 eV, and at 3.22 eV all of them do, a spread of 0.30 eV. The first polarisation lies at 15° from a and the last at 59° from b, 75° apart.", "Up to 10 eV, the mean ε₂, smoothed by 0.1 eV, has 6 peaks, of which the lowest in energy and the most prominent are 4.6 at 3.3 eV, 3.4 at 3.7 eV, 3.4 at 4.9 eV and 1.0 at 6.1 eV.", "Sunlight (AM1.5G) offers 2.7 mA/cm² above the band gap of 2.86 eV, of which a film 500 nm thick on a mirror, with no reflection at its front, absorbs 2.3 by direct transitions. With only the radiative loss of a perfect absorber with that gap, a film's efficiency would be 5.4%.", "The remaining notes are on the crystal's structure and ground state.", "Its volume ends 7% smaller than in the measured structure from which it began. The calculation leaves out thermal and zero-point expansion."]}, "run_times": {"this_property": ["HSE06 single point with band energies (64 atoms, 18 k-points, bands at 7 k-points): 52 s on 32 vCPUs (Intel Xeon).", "r²SCAN+rVV10 single point with independent-particle optics (64 atoms, 48 k-points, 231 bands, k·p interpolation between the k-points): 45 s on 16 vCPUs (AMD EPYC).", "r²SCAN+rVV10 single point with independent-particle optics (64 atoms, 48 k-points, 1 k-point for the optics, 81 empty bands): 33 s on 16 vCPUs (AMD EPYC).", "Together these used 49 vCPU-minutes."]}}